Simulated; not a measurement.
{"material": "amorphous SiO₂/largely crystalline HfO₂ with an oxide layer of 75% Y and 25% Lu", "family": "dipole layers between amorphous silica and largely crystalline hafnia", "design": {"dopant": "Y", "codopant": "Lu", "share": 25}, "added_cations_1e14_per_cm2": {"Lu": 1.81, "Y": 5.44}, "method": "Learned potentials made this structure. NEP89 quenched the two films, and PET-MAD relaxed them, and then, with every mass set to 25 u, melted the middle of the stack at 5000 K, held it at 3200 K for 4.5 ps, cooled it to 1400 K in 9 ps and then to 100 K, and relaxed it. r²SCAN at 500 eV (PAW, Γ point, dipole correction) then relaxed it for up to 12 steps, towards 0.12 eV/Å. Atoms tagged 0 stayed where the potentials put them, and those tagged 2 moved as one body. The undoped stacks' and crystalline oxides' values were calculated beforehand in the DFT code, with the same PAW files. A threshold shift is the vacuum step of a blank, which is the same stack with a layer of HfO₂, less this stack's.", "check_against_measurements": "This method missed its check: for six elements, differences between mean shifts were 0.32 V off, where 0.25 was allowed and predicting no change gives 0.44. That supports a large change's direction, and not its size. The other quantities are unchecked. No measured shift was compared for Lu. Measured with Y alone, in other stacks: −0.14 V for 0.1 nm of its oxide, and −0.22 V for 0.7 nm (Zheng et al., IEEE Transactions on Electron Devices, 2022).", "limits": "There is no silicon channel, gate metal or fixed charge, and the layer was put at the interface by hand. The potentials have no explicit long-range electrostatics. PET-MAD's energies favour large dipoles more than r²SCAN's do, so it probably exaggerates differences between layers. The slab's free faces can set its gap. The melt's height is fixed by an assumed volume for each oxide, which the added thickness mostly repeats.", "note": "This is one small glass. Its step scatters from glass to glass by 0.6 to 1.2 V, depending on the layer, so only the mean of many is a prediction. A state's shares are as the DFT code divides it among the atoms, and another division would give other shares.", "zero_of_the_shifts": "The blank only adds HfO₂ to HfO₂, which should shift nothing, yet its vacuum step lies 0.26 ± 0.05 V from that of the stack with no layer, for an unknown cause. So the zero of these shifts is unsure by about that much, and those from the blank were mostly more negative than the measured ones.", "threshold_shift_of_all_cells_V": {"mean": -0.288, "standard_error": 0.077, "cells": 128, "mean_from_the_stack_with_no_layer": -0.024}, "r2SCAN": {"vacuum_step_hafnia_less_silica_eV": -1.686, "slab_gap_eV": 3.625, "highest_filled_state_shares": {"O": 0.91, "Si": 0.01, "Hf": 0.01, "Y": 0.03, "Lu": 0.04}, "lowest_empty_state_shares": {"O": 0.4, "Si": 0.0, "Hf": 0.59, "Y": 0.01, "Lu": 0.0}, "threshold_shift_V": -0.7, "largest_force_left_eV_per_angstrom": 0.079, "dopants": {"Lu": {"effective_coordination_number": 5.86, "oxygen_bond_angstrom": 2.22, "share_of_its_oxygens_on_Si": 0.18, "share_of_its_oxygens_on_Hf": 0.73}, "Y": {"effective_coordination_number": 4.83, "oxygen_bond_angstrom": 2.238, "share_of_its_oxygens_on_Si": 0.35, "share_of_its_oxygens_on_Hf": 0.65}}, "Si_O_Si_bridges": 41, "oxygens_on_one_Si": 14, "O_O_bonds": 0}, "structure_from_the_learned_potentials": {"cell_angstrom": [10.5, 10.5, 29.0], "elements": "O Si Si Si O O O Si O O O Si Si O Si O Si Si Si O Si O O Si O O O Si Si O O O O O Si O O Si O O Si O O O O Si O O Si O O O O Si O Si O O O Si Si O O Si O O O O O O O O Hf O O Hf O O O O Hf O O Hf Hf O Hf O O O Hf O Hf O O O O O Hf O Hf O O O Hf O O Hf O O Hf Hf O O Hf O O O O Hf Hf O O O O Hf O Hf O O Hf O O O Hf O O O Hf O Hf O O Hf O O O Y O O O Y O Y O Lu O O O Y O Lu Y Y", "tags": "11100011111001000110111001011001110001011000001100101011000001110010000121212211121221122211111221212111221211112122221122111122221211222222112111111111111111111111", "positions_angstrom": [[1.277, 2.38, 11.227], [4.014, 4.94, 11.039], [6.57, 7.176, 9.03], [1.159, 3.825, 5.841], [6.919, 7.622, 5.857], [6.469, 1.469, 6.078], [10.272, 4.008, 9.748], [10.283, 2.606, 10.587], [8.015, 10.092, 13.958], [5.359, 10.004, 13.925], [3.662, 9.218, 10.953], [8.874, 3.632, 6.166], [10.361, 4.846, 8.342], [2.389, 0.646, 12.855], [3.841, 4.795, 5.645], [1.033, 4.197, 7.428], [7.846, 0.888, 6.756], [7.273, 0.692, 9.935], [4.172, 10.402, 9.906], [4.77, 3.497, 5.246], [7.073, 5.755, 11.482], [9.886, 1.322, 9.648], [1.938, 7.617, 14.979], [8.081, 8.376, 6.741], [1.217, 0.791, 8.078], [4.692, 7.78, 12.663], [1.856, 8.238, 7.259], [5.46, 9.108, 18.195], [0.345, 0.056, 9.218], [8.982, 2.022, 6.46], [10.392, 9.069, 8.71], [5.537, 5.29, 11.474], [5.67, 7.919, 10.181], [1.384, 4.924, 14.396], [2.26, 1.358, 6.975], [3.602, 4.779, 7.244], [3.718, 9.927, 8.468], [7.81, 2.885, 12.1], [2.317, 4.683, 5.053], [7.942, 4.49, 11.894], [2.056, 0.942, 11.314], [7.567, 8.204, 8.3], [1.594, 2.268, 5.826], [10.159, 4.002, 5.215], [4.715, 6.122, 5.323], [6.066, 3.047, 6.129], [3.438, 6.458, 10.634], [5.708, 0.227, 9.877], [0.318, 7.854, 7.734], [0.245, 6.421, 8.508], [1.171, 10.286, 10.597], [8.157, 9.908, 6.199], [9.38, 2.497, 11.91], [4.162, 3.597, 8.186], [7.148, 2.124, 10.789], [4.328, 7.712, 11.112], [7.372, 3.883, 5.605], [3.384, 2.216, 7.787], [7.768, 0.681, 8.341], [3.17, 9.232, 7.092], [5.41, 7.195, 6.333], [4.039, 4.027, 9.701], [7.445, 6.155, 9.928], [0.838, 6.347, 14.923], [5.585, 6.609, 7.848], [2.811, 0.039, 6.199], [3.4, 1.194, 10.458], [9.612, 7.793, 6.613], [8.996, 4.578, 7.489], [4.389, 8.449, 6.401], [5.712, 3.369, 7.701], [0.246, 2.345, 14.235], [4.267, 0.011, 23.519], [9.268, 1.951, 19.672], [5.739, 0.012, 22.134], [6.593, 10.298, 15.46], [2.974, 8.768, 23.891], [8.26, 7.01, 21.939], [7.443, 8.695, 20.336], [6.872, 5.297, 20.23], [8.754, 8.601, 17.454], [8.263, 3.511, 21.941], [2.252, 8.711, 20.313], [4.267, 3.511, 23.521], [6.851, 5.264, 22.425], [3.718, 1.68, 18.505], [7.093, 3.1, 15.618], [5.734, 7.012, 22.132], [0.168, 1.761, 23.942], [0.168, 8.762, 23.944], [7.943, 0.128, 19.824], [1.737, 1.631, 20.277], [7.972, 3.493, 19.763], [6.842, 1.771, 20.306], [2.6, 10.166, 15.578], [3.014, 0.012, 21.933], [5.415, 8.76, 23.947], [7.607, 6.782, 17.979], [9.519, 3.511, 23.522], [4.256, 5.171, 18.886], [1.601, 5.266, 22.42], [4.808, 9.795, 19.499], [9.475, 10.198, 18.637], [2.656, 2.648, 15.716], [1.604, 1.763, 22.418], [0.483, 7.014, 22.129], [7.52, 8.351, 15.842], [6.854, 1.761, 22.427], [5.445, 1.674, 15.841], [7.95, 1.27, 15.972], [8.336, 6.775, 19.895], [3.316, 6.985, 19.678], [5.739, 3.512, 22.134], [1.966, 5.49, 20.205], [1.603, 8.764, 22.417], [0.488, 0.013, 22.128], [0.166, 5.263, 23.944], [5.412, 5.263, 23.947], [5.113, 7.521, 18.457], [3.65, 1.219, 16.545], [9.517, 7.012, 23.521], [8.265, 0.005, 21.941], [9.87, 7.54, 18.831], [7.951, 10.076, 10.85], [2.232, 7.315, 18.064], [2.997, 0.028, 19.802], [3.012, 3.514, 21.937], [9.522, 0.009, 23.521], [8.226, 5.264, 23.895], [8.228, 1.764, 23.896], [6.023, 5.483, 17.887], [2.972, 5.268, 23.891], [7.037, 3.692, 17.996], [9.38, 5.01, 19.677], [6.853, 8.762, 22.425], [3.008, 7.021, 21.935], [0.487, 3.514, 22.129], [2.976, 1.764, 23.89], [4.264, 7.014, 23.52], [5.416, 1.761, 23.947], [0.349, 1.414, 18.575], [9.961, 6.835, 14.257], [8.226, 8.761, 23.897], [1.687, 8.78, 16.71], [1.802, 10.358, 18.143], [7.189, 2.693, 13.585], [10.299, 9.13, 16.266], [2.177, 3.034, 13.558], [6.143, 5.064, 15.947], [8.722, 4.247, 15.542], [3.265, 4.221, 12.199], [2.935, 3.494, 19.532], [7.016, 9.736, 18.061], [6.89, 9.109, 12.432], [10.448, 1.615, 16.73], [0.568, 5.711, 18.55], [0.44, 5.919, 16.484], [1.062, 3.49, 18.272], [7.384, 6.895, 12.609], [9.786, 0.605, 14.885], [4.863, 9.67, 16.795], [0.344, 3.601, 15.96], [8.003, 6.315, 14.772], [3.36, 9.277, 13.668]]}, "structure_after_r2SCAN": {"cell_angstrom": [10.5, 10.5, 29.0], "elements": "O Si Si Si O O O Si O O O Si Si O Si O Si Si Si O Si O O Si O O O Si Si O O O O O Si O O Si O O Si O O O O Si O O Si O O O O Si O Si O O O Si Si O O Si O O O O O O O O Hf O O Hf O O O O Hf O O Hf Hf O Hf O O O Hf O Hf O O O O O Hf O Hf O O O Hf O O Hf O O Hf Hf O O Hf O O O O Hf Hf O O O O Hf O Hf O O Hf O O O Hf O O O Hf O Hf O O Hf O O O Y O O O Y O Y O Lu O O O Y O Lu Y Y", "tags": "11100011111001000110111001011001110001011000001100101011000001110010000121212211121221122211111221212111221211112122221122111122221211222222112111111111111111111111", "positions_angstrom": [[1.352, 2.367, 11.154], [4.128, 4.896, 11.032], [6.614, 7.129, 9.002], [1.159, 3.825, 5.841], [6.919, 7.622, 5.857], [6.469, 1.469, 6.078], [10.293, 4.007, 9.748], [10.336, 2.595, 10.566], [8.172, 10.115, 13.796], [5.51, 9.994, 13.792], [3.719, 9.129, 10.946], [8.874, 3.632, 6.166], [10.361, 4.846, 8.342], [2.431, 0.605, 12.816], [3.841, 4.795, 5.645], [1.033, 4.197, 7.428], [7.846, 0.888, 6.756], [7.329, 0.646, 9.927], [4.226, 10.328, 9.914], [4.77, 3.497, 5.246], [7.205, 5.711, 11.391], [9.907, 1.325, 9.628], [2.108, 7.601, 14.841], [8.081, 8.376, 6.741], [1.217, 0.791, 8.078], [4.803, 7.693, 12.652], [1.856, 8.238, 7.259], [5.733, 9.102, 18.072], [0.351, 0.05, 9.213], [8.982, 2.022, 6.46], [10.392, 9.069, 8.71], [5.668, 5.263, 11.367], [5.751, 7.847, 10.188], [1.588, 4.897, 14.333], [2.26, 1.358, 6.975], [3.602, 4.779, 7.244], [3.718, 9.927, 8.468], [7.878, 2.844, 12.046], [2.317, 4.683, 5.053], [8.057, 4.438, 11.801], [2.107, 0.923, 11.277], [7.567, 8.204, 8.3], [1.594, 2.268, 5.826], [10.159, 4.002, 5.215], [4.715, 6.122, 5.323], [6.066, 3.047, 6.129], [3.5, 6.392, 10.652], [5.782, 0.087, 9.955], [0.318, 7.854, 7.734], [0.245, 6.421, 8.508], [1.212, 10.272, 10.57], [8.157, 9.908, 6.199], [9.441, 2.425, 11.89], [4.162, 3.597, 8.186], [7.186, 2.078, 10.759], [4.412, 7.632, 11.113], [7.372, 3.883, 5.605], [3.384, 2.216, 7.787], [7.768, 0.681, 8.341], [3.17, 9.232, 7.092], [5.41, 7.195, 6.333], [4.049, 3.982, 9.706], [7.552, 6.106, 9.832], [1.011, 6.336, 14.778], [5.585, 6.609, 7.848], [2.811, 0.039, 6.199], [3.484, 1.135, 10.466], [9.612, 7.793, 6.613], [8.996, 4.578, 7.489], [4.389, 8.449, 6.401], [5.712, 3.369, 7.701], [0.408, 2.378, 14.125], [4.592, 0.011, 23.367], [9.546, 1.962, 19.509], [6.064, 0.012, 21.982], [6.784, 10.314, 15.294], [3.299, 8.768, 23.739], [8.584, 7.01, 21.788], [7.728, 8.693, 20.193], [7.153, 5.297, 20.076], [8.988, 8.607, 17.289], [8.587, 3.511, 21.789], [2.522, 8.711, 20.158], [4.592, 3.511, 23.37], [7.176, 5.264, 22.274], [4.001, 1.67, 18.402], [7.247, 3.097, 15.548], [6.059, 7.012, 21.98], [0.493, 1.761, 23.79], [0.492, 8.762, 23.792], [8.233, 0.134, 19.673], [2.012, 1.629, 20.132], [8.255, 3.495, 19.609], [7.138, 1.779, 20.165], [2.838, 10.098, 15.474], [3.338, 0.012, 21.781], [5.74, 8.76, 23.795], [7.865, 6.78, 17.816], [9.844, 3.511, 23.37], [4.514, 5.163, 18.751], [1.925, 5.266, 22.268], [5.079, 9.778, 19.379], [9.753, 10.195, 18.493], [2.839, 2.565, 15.66], [1.929, 1.763, 22.267], [0.808, 7.014, 21.977], [7.735, 8.37, 15.696], [7.179, 1.761, 22.275], [5.626, 1.66, 15.731], [8.14, 1.272, 15.832], [8.601, 6.785, 19.73], [3.586, 6.986, 19.526], [6.064, 3.512, 21.983], [2.245, 5.497, 20.061], [1.928, 8.764, 22.265], [0.813, 0.013, 21.976], [0.49, 5.263, 23.792], [5.737, 5.263, 23.796], [5.388, 7.513, 18.334], [3.861, 1.153, 16.464], [9.842, 7.012, 23.37], [8.59, 0.005, 21.789], [10.126, 7.553, 18.666], [8.096, 10.048, 10.784], [2.497, 7.301, 17.914], [3.273, 0.032, 19.66], [3.336, 3.514, 21.786], [9.846, 0.009, 23.369], [8.55, 5.264, 23.743], [8.553, 1.764, 23.744], [6.275, 5.49, 17.768], [3.296, 5.268, 23.739], [7.286, 3.676, 17.849], [9.65, 5.018, 19.529], [7.177, 8.762, 22.273], [3.332, 7.021, 21.784], [0.811, 3.514, 21.977], [3.3, 1.764, 23.738], [4.589, 7.014, 23.368], [5.74, 1.761, 23.796], [0.613, 1.413, 18.406], [10.151, 6.786, 14.056], [8.55, 8.761, 23.746], [1.878, 8.753, 16.576], [2.094, 10.367, 17.974], [7.242, 2.69, 13.519], [10.513, 9.165, 16.094], [2.378, 2.968, 13.535], [6.344, 5.079, 15.838], [8.895, 4.221, 15.405], [3.494, 4.158, 12.242], [3.189, 3.493, 19.379], [7.281, 9.733, 17.944], [7.02, 9.062, 12.326], [10.618, 1.614, 16.596], [0.832, 5.719, 18.408], [0.565, 5.982, 16.346], [1.301, 3.5, 18.124], [7.522, 6.852, 12.51], [9.962, 0.615, 14.721], [5.122, 9.654, 16.68], [0.482, 3.613, 15.847], [8.199, 6.286, 14.65], [3.504, 9.242, 13.56]]}, "run_times": ["melt and quench of 2 cells with the learned potential PET-MAD, 64 runs (164 atoms): 2,551 to 5,134 s each on 4 vCPUs (AMD EPYC, Intel Xeon).", "r²SCAN relaxation, 128 runs (164 atoms): 140 to 786 s each on 16 vCPUs (AMD EPYC, Intel Xeon).", "HSE06 single point, 4 runs (164 atoms): 558 to 772 s each on 16 vCPUs (AMD EPYC)."]}